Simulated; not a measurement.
{"formula": "Ba2Au6SnSb", "space_group": "C2/m", "property": "orbital make-up of the electronic states", "method": {"name": "r²SCAN, with Löwdin's projections of the states", "program": "our DFT code", "known_error": "In our tests on 61 crystals, our DFT code and VASP agreed within 0.05 eV on a centre and 1 point on a share nine times in ten, but another choice of orbitals often changes a share by 10 to 60% of itself, and typically moves a centre by 0.1 eV, or by 0.3 for an early metal's d and 0.7 for a metal's p."}, "notes": ["Our DFT code projects the states on free atoms' orbitals, made orthogonal by Löwdin's method, and our own script averages over energy, so counts and shares are approximate.", "A shell's centre is the mean energy of the middle 80% of its filled states, over all its element's atoms, and its marks are the means around their 10% and 90% points. Its count includes its share of the bonds, so a formally empty shell has one too.", "Energies are from the Fermi level, and states are counted down to −12 eV, or −17 for Ba 5p, Sn 5s, Sn 5p, Sb 5s and Sb 5p. A shell may have gaps between its marks, so its centre is a mean and needn't be a level. Weight in a distant band can pull a mark far out, and the centre too.", "Densities of states are of both spins, and are converged to about 5%, except beside narrow peaks and in dips. Those at the Fermi level are averaged over about 0.1 eV, so beside a steep edge they take in its tail.", "The rest of the states lies in shells that aren't named, such as most elements' outer s, or in no orbital, as between the atoms. Most metals' empty p shells aren't projected on, so their neighbours' counts and shares take in part of that weight.", "The empty d shell of Ba is projected on for the shares, and not for the counts.", "The d shell of Ba is wide enough to take in part of the neighbours' states, so its weight at the Fermi level can be too high.", "These states are calculated without spin–orbit coupling, which would split Au 5d, Ba 5p, Sb 5p and Sn 5p."], "structure": {"cell": {"a": 13.634, "b": 5.712, "c": 9.476, "beta": 133.52}, "sites": [["Ba", "4i", 0.2449, 0, 0.708], ["Au", "4i", 0.2495, 0, 0.0963], ["Au", "8j", 0.0047, 0.2521, 0.7604], ["Sn", "2a", 0, 0, 0], ["Sb", "2d", 0, 0.5, 0.5]], "relaxed_in": "r²SCAN", "starting_structure": "a calculated one from the Alexandria database"}, "values": {"filled_shells": {"Ba 5p": {"electrons_per_atom": 6.0, "centre_eV": -13.97, "lower_mark_eV": -14.0, "upper_mark_eV": -13.8}, "Au 5d": {"electrons_per_atom": 9.8, "centre_eV": -4.53, "lower_mark_eV": -5.8, "upper_mark_eV": -3.2}, "Sn 5s": {"electrons_per_atom": 1.6, "centre_eV": -7.65, "lower_mark_eV": -9.3, "upper_mark_eV": -1.6}, "Sn 5p": {"electrons_per_atom": 3.2, "centre_eV": -3.2, "lower_mark_eV": -6.7, "upper_mark_eV": -0.5}, "Sb 5s": {"electrons_per_atom": 1.8, "centre_eV": -9.6, "lower_mark_eV": -10.8, "upper_mark_eV": -2.7}, "Sb 5p": {"electrons_per_atom": 3.9, "centre_eV": -3.41, "lower_mark_eV": -6.8, "upper_mark_eV": -0.7}}, "states_at_the_fermi_level_per_eV_per_atom": 0.36, "mean_states_per_eV_per_atom_in_ranges_from_the_fermi_level": {"−1.5 to 0 eV": 0.39, "−0.3 to 0 eV": 0.36, "0 to 0.3 eV": 0.39, "0 to 1.5 eV": 0.4}, "shares_at_the_fermi_level_percent": {"Ba 5d": 26, "Sb 5p": 15, "Au 5d": 13, "Sn 5p": 12, "Sn 5s": 2, "Sb 5s": 1, "the rest": 31}, "states_at_the_fermi_level_per_eV_per_atom_of_its_element": {"Ba 5d": 0.48, "Au 5d": 0.081, "Sn 5s": 0.083, "Sn 5p": 0.42, "Sb 5s": 0.037, "Sb 5p": 0.53}}, "ground_state": {"method": "r²SCAN", "program": "our DFT code", "energy_above_hull_meV_per_atom": 115, "magnetic_order": "none"}, "notes_on_the_results": {"notes": ["Within 1.5 eV of the Fermi level the density of states, per eV and atom and averaged over about 0.1 eV, is highest (0.51) at −1.35 eV. Within 1.5 eV of the Fermi level it is lowest (0.26) at the upper end of that range."]}, "run_times": {"this_property": ["Our DFT code, r²SCAN single point with density of states, 2 runs (10 atoms, 7×7×7 k-mesh, 13×13×13 k-mesh for the density of states): 90 s to 2.3 min each on 16 vCPUs (Intel Xeon).", "Of these, the runs added for the analysis of the shells (methods run: r²SCAN) used 37 vCPU-minutes.", "Of these, the runs added for the analysis of the Fermi level (methods run: r²SCAN) used 24 vCPU-minutes.", "A calculation may also rest on runs that weren't added for it."]}}